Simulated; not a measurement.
{"material": "amorphous SiO₂/largely crystalline HfO₂ with an oxide layer of 75% Tc and 25% Ge", "family": "dipole layers between amorphous silica and largely crystalline hafnia", "design": {"dopant": "Ge", "codopant": "Tc", "share": 75}, "added_cations_1e14_per_cm2": {"Ge": 1.81, "Tc": 5.44}, "method": "Learned potentials made this structure. NEP89 quenched the two films, and PET-MAD relaxed them, and then, with every mass set to 25 u, melted the middle of the stack at 5000 K, held it at 3200 K for 4.5 ps, cooled it to 1400 K in 9 ps and then to 100 K, and relaxed it. r²SCAN at 500 eV (PAW, Γ point, dipole correction) then relaxed it for up to 12 steps, towards 0.12 eV/Å. Atoms tagged 0 stayed where the potentials put them, and those tagged 2 moved as one body. The undoped stacks' and crystalline oxides' values were calculated beforehand in the DFT code, with the same PAW files. A threshold shift is the vacuum step of a blank, which is the same stack with a layer of HfO₂, less this stack's. In trials with Tc alone, no chain of bonds joined the silica to the hafnia in 8 of 11 cells. The shift of such a cell is that of two separate faces with the oxide between them, and not of a bonded gate stack.", "check_against_measurements": "This method missed its check: for six elements, differences between mean shifts were 0.32 V off, where 0.25 was allowed and predicting no change gives 0.44. That supports a large change's direction, and not its size. The other quantities are unchecked. No measured shift was compared for Ge. No measured shift was compared for Tc.", "limits": "There is no silicon channel, gate metal or fixed charge, and the layer was put at the interface by hand. The potentials have no explicit long-range electrostatics. PET-MAD's energies favour large dipoles more than r²SCAN's do, so it probably exaggerates differences between layers. The slab's free faces can set its gap. The melt's height is fixed by an assumed volume for each oxide, which the added thickness mostly repeats.", "note": "This is one small glass. Its step scatters from glass to glass by 0.6 to 1.2 V, depending on the layer, so only the mean of many is a prediction. A state's shares are as the DFT code divides it among the atoms, and another division would give other shares.", "zero_of_the_shifts": "The blank only adds HfO₂ to HfO₂, which should shift nothing, yet its vacuum step lies 0.26 ± 0.05 V from that of the stack with no layer, for an unknown cause. So the zero of these shifts is unsure by about that much, and those from the blank were mostly more negative than the measured ones.", "r2SCAN": {"vacuum_step_hafnia_less_silica_eV": -3.524, "slab_gap_eV": 1.613, "highest_filled_state_shares": {"O": 0.96, "Si": 0.04, "Hf": 0.0, "Tc": 0.0, "Ge": 0.0}, "lowest_empty_state_shares": {"O": 0.49, "Si": 0.0, "Hf": 0.02, "Tc": 0.48, "Ge": 0.02}, "threshold_shift_V": 2.173, "largest_force_left_eV_per_angstrom": 0.085, "dopants": {"Ge": {"effective_coordination_number": 4.92, "oxygen_bond_angstrom": 1.828, "share_of_its_oxygens_on_Si": 0.0, "share_of_its_oxygens_on_Hf": 0.9}, "Tc": {"effective_coordination_number": 3.84, "oxygen_bond_angstrom": 1.709, "share_of_its_oxygens_on_Si": 0.0, "share_of_its_oxygens_on_Hf": 0.33}}, "Si_O_Si_bridges": 48, "oxygens_on_one_Si": 0, "O_O_bonds": 0}, "structure_from_the_learned_potentials": {"cell_angstrom": [10.5, 10.5, 31.0], "elements": "O O O O Si O O Si O Si O Si O O O O O Si Si O O Si Si Si O Si O O O Si O O O Si Si O O O Si O Si O O Si O Si O O Si O O O O O Si O O O O O O Si O Si Si O O O Si O O Si O O Hf O O O O O Hf O Hf Hf O O O Hf Hf O Hf Hf O O Hf Hf O O O O O O O O O Hf O O Hf Hf O O O O O O O Hf O O O Hf Hf Hf O Hf Hf O O O Hf O O O Hf O O O Hf O Hf O Hf O O O O O O Tc Tc Ge Tc O O O O O Tc O O O O O O O O O O Ge Tc Tc O O O O O", "tags": "111010101100111010101010011111110101000001110000000000011001110011110001112212122212112122222111111122121221212212112121112111222212211221112122111111111111111111111111111111111", "positions_angstrom": [[9.129, 8.815, 20.354], [7.7, 8.393, 9.345], [9.839, 2.473, 11.768], [5.884, 2.443, 5.285], [0.716, 1.766, 11.277], [0.564, 1.267, 5.2], [7.205, 1.77, 11.753], [8.22, 1.629, 8.085], [8.66, 6.021, 9.237], [3.632, 5.333, 10.3], [4.979, 0.571, 7.05], [3.121, 4.092, 7.467], [6.518, 9.673, 11.418], [0.459, 9.394, 9.493], [0.914, 8.032, 11.684], [8.508, 2.124, 5.045], [9.085, 9.325, 11.39], [9.2, 8.319, 5.662], [1.404, 8.284, 8.777], [8.0, 7.351, 5.056], [5.779, 0.946, 9.614], [5.835, 0.018, 8.303], [7.702, 8.601, 10.962], [1.862, 1.843, 8.562], [3.276, 1.653, 5.416], [4.302, 7.811, 8.86], [8.468, 2.14, 9.571], [3.146, 4.952, 8.813], [10.152, 5.741, 11.389], [0.971, 6.571, 10.954], [8.0, 4.286, 11.15], [0.899, 6.846, 9.345], [7.012, 6.582, 7.333], [8.605, 5.768, 10.854], [3.934, 6.487, 5.954], [2.919, 8.521, 9.306], [9.583, 1.3, 7.282], [5.411, 6.386, 5.26], [4.66, 1.943, 6.234], [0.157, 7.94, 5.013], [6.974, 6.236, 5.732], [0.75, 0.217, 11.769], [3.204, 1.896, 9.503], [8.373, 2.695, 11.088], [1.915, 0.639, 7.47], [9.534, 1.0, 5.678], [1.792, 3.168, 7.599], [2.84, 7.321, 5.095], [8.152, 7.243, 8.293], [7.395, 0.229, 7.897], [2.162, 9.77, 5.209], [4.149, 7.168, 7.396], [7.429, 4.682, 5.413], [3.195, 5.057, 6.18], [1.643, 8.293, 5.592], [4.604, 1.348, 11.742], [4.622, 6.634, 9.987], [9.048, 9.944, 5.411], [7.467, 2.858, 7.327], [7.756, 7.036, 11.503], [4.191, 3.942, 10.961], [6.043, 0.762, 11.201], [4.41, 3.12, 7.324], [1.981, 0.748, 5.825], [3.567, 2.406, 11.029], [0.669, 1.802, 9.64], [5.353, 9.024, 8.672], [2.106, 2.453, 11.777], [7.337, 3.072, 5.719], [9.196, 7.953, 7.265], [1.437, 8.235, 7.189], [0.176, 9.366, 11.112], [7.43, 3.533, 22.023], [0.398, 8.665, 22.33], [2.218, 0.509, 25.559], [0.466, 6.908, 25.984], [5.142, 3.862, 20.002], [2.222, 9.756, 23.975], [5.922, 1.364, 20.626], [5.719, 9.763, 23.972], [9.217, 0.511, 25.557], [5.719, 7.236, 24.172], [9.236, 10.08, 21.924], [5.718, 0.513, 25.556], [6.149, 6.465, 20.911], [3.99, 9.13, 18.667], [5.718, 1.986, 24.166], [0.332, 7.374, 20.729], [7.47, 8.35, 24.455], [7.469, 4.468, 25.929], [5.718, 5.763, 25.56], [0.47, 3.096, 24.457], [3.97, 4.467, 25.932], [2.202, 8.366, 20.514], [9.398, 4.7, 21.82], [0.499, 2.123, 20.538], [7.492, 8.592, 22.32], [4.839, 2.657, 14.202], [5.637, 3.0, 16.91], [10.081, 2.657, 15.86], [0.468, 4.466, 25.929], [9.219, 7.231, 24.163], [0.245, 8.341, 14.641], [7.472, 6.91, 25.982], [2.179, 0.822, 20.29], [7.469, 3.1, 24.455], [2.218, 7.229, 24.169], [7.577, 7.471, 18.802], [3.967, 8.348, 24.459], [4.914, 4.486, 18.065], [7.469, 9.718, 25.93], [0.467, 9.715, 25.926], [8.959, 1.278, 20.535], [2.219, 1.979, 24.168], [3.951, 3.398, 22.297], [0.447, 0.633, 22.007], [3.966, 6.909, 25.987], [2.014, 5.807, 18.049], [9.22, 1.982, 24.168], [6.221, 5.673, 17.07], [9.765, 3.773, 20.191], [2.132, 4.762, 21.776], [3.968, 3.099, 24.457], [3.827, 2.069, 20.548], [7.229, 3.879, 14.709], [4.218, 7.644, 20.31], [2.218, 5.759, 25.561], [5.718, 4.514, 23.974], [3.968, 1.659, 25.983], [3.97, 9.717, 25.932], [5.699, 10.089, 21.943], [7.467, 1.66, 25.981], [9.216, 9.759, 23.972], [4.258, 0.154, 16.194], [5.423, 4.802, 21.776], [9.219, 4.508, 23.971], [0.468, 1.657, 25.987], [0.503, 3.33, 22.341], [2.21, 9.951, 21.811], [0.064, 7.38, 18.589], [9.218, 5.762, 25.555], [1.553, 5.85, 20.019], [0.469, 8.345, 24.454], [2.221, 4.508, 23.976], [8.866, 7.234, 16.42], [0.292, 1.958, 18.439], [8.329, 3.258, 17.805], [2.374, 5.81, 11.225], [3.964, 6.31, 18.805], [5.753, 6.7, 15.648], [9.97, 3.162, 17.444], [7.472, 1.926, 21.184], [4.692, 0.002, 17.799], [4.093, 8.659, 22.246], [5.967, 8.868, 20.355], [2.012, 7.128, 16.567], [0.274, 4.737, 17.554], [6.898, 6.756, 14.427], [9.028, 7.991, 17.894], [4.324, 6.042, 15.044], [4.132, 1.488, 18.6], [9.088, 9.627, 17.587], [6.978, 1.169, 15.134], [3.947, 0.647, 22.022], [8.815, 6.438, 20.998], [3.783, 5.966, 21.672], [5.481, 8.262, 16.248], [2.936, 8.756, 14.375], [0.499, 5.934, 22.219], [7.496, 7.703, 20.681], [6.183, 2.652, 15.21], [1.688, 8.558, 15.48], [6.362, 10.475, 17.906], [3.081, 4.277, 17.491], [7.481, 0.672, 22.463], [1.535, 9.937, 16.446], [2.216, 3.335, 20.348]]}, "structure_after_r2SCAN": {"cell_angstrom": [10.5, 10.5, 31.0], "elements": "O O O O Si O O Si O Si O Si O O O O O Si Si O O Si Si Si O Si O O O Si O O O Si Si O O O Si O Si O O Si O Si O O Si O O O O O Si O O O O O O Si O Si Si O O O Si O O Si O O Hf O O O O O Hf O Hf Hf O O O Hf Hf O Hf Hf O O Hf Hf O O O O O O O O O Hf O O Hf Hf O O O O O O O Hf O O O Hf Hf Hf O Hf Hf O O O Hf O O O Hf O O O Hf O Hf O Hf O O O O O O Tc Tc Ge Tc O O O O O Tc O O O O O O O O O O Ge Tc Tc O O O O O", "tags": "111010101100111010101010011111110101000001110000000000011001110011110001112212122212112122222111111122121221212212112121112111222212211221112122111111111111111111111111111111111", "positions_angstrom": [[8.826, 9.674, 20.037], [7.695, 8.387, 9.35], [9.841, 2.47, 11.773], [5.884, 2.443, 5.285], [0.717, 1.764, 11.27], [0.564, 1.267, 5.2], [7.205, 1.786, 11.748], [8.22, 1.629, 8.085], [8.67, 6.026, 9.239], [3.626, 5.338, 10.29], [4.979, 0.571, 7.05], [3.121, 4.092, 7.467], [6.519, 9.684, 11.42], [0.462, 9.397, 9.493], [0.907, 8.039, 11.7], [8.508, 2.124, 5.045], [9.083, 9.329, 11.382], [9.2, 8.319, 5.662], [1.408, 8.29, 8.773], [8.0, 7.351, 5.056], [5.773, 0.951, 9.617], [5.835, 0.018, 8.303], [7.7, 8.603, 10.963], [1.862, 1.843, 8.562], [3.276, 1.653, 5.416], [4.303, 7.812, 8.856], [8.478, 2.137, 9.571], [3.123, 4.956, 8.813], [10.156, 5.748, 11.394], [0.974, 6.581, 10.953], [8.012, 4.289, 11.154], [0.896, 6.857, 9.35], [7.012, 6.582, 7.333], [8.614, 5.773, 10.85], [3.934, 6.487, 5.954], [2.921, 8.518, 9.315], [9.583, 1.3, 7.282], [5.411, 6.386, 5.26], [4.66, 1.943, 6.234], [0.157, 7.94, 5.013], [6.974, 6.236, 5.732], [0.748, 0.219, 11.77], [3.199, 1.888, 9.512], [8.38, 2.698, 11.078], [1.915, 0.639, 7.47], [9.534, 1.0, 5.678], [1.792, 3.168, 7.599], [2.84, 7.321, 5.095], [8.152, 7.243, 8.293], [7.395, 0.229, 7.897], [2.162, 9.77, 5.209], [4.149, 7.168, 7.396], [7.429, 4.682, 5.413], [3.195, 5.057, 6.18], [1.643, 8.293, 5.592], [4.61, 1.367, 11.759], [4.624, 6.631, 9.98], [9.048, 9.944, 5.411], [7.467, 2.858, 7.327], [7.763, 7.036, 11.509], [4.184, 3.943, 10.944], [6.044, 0.773, 11.198], [4.41, 3.12, 7.324], [1.981, 0.748, 5.825], [3.566, 2.412, 11.026], [0.67, 1.806, 9.641], [5.353, 9.026, 8.677], [2.106, 2.451, 11.785], [7.337, 3.072, 5.719], [9.196, 7.953, 7.265], [1.437, 8.235, 7.189], [0.172, 9.37, 11.106], [7.162, 4.384, 21.737], [0.103, 9.531, 22.025], [1.938, 1.388, 25.256], [0.185, 7.786, 25.68], [4.848, 4.74, 19.688], [1.941, 10.634, 23.672], [5.645, 2.24, 20.35], [5.439, 10.642, 23.668], [8.937, 1.389, 25.254], [5.438, 8.115, 23.869], [8.956, 10.938, 21.611], [5.438, 1.391, 25.253], [5.881, 7.33, 20.64], [3.696, 10.058, 18.418], [5.438, 2.865, 23.863], [0.055, 8.229, 20.42], [7.189, 9.228, 24.152], [7.189, 5.346, 25.625], [5.438, 6.641, 25.257], [0.19, 3.974, 24.154], [3.689, 5.345, 25.629], [1.921, 9.229, 20.235], [9.11, 5.562, 21.516], [0.224, 2.99, 20.226], [7.218, 9.456, 22.027], [4.865, 3.629, 13.838], [5.427, 3.876, 16.62], [9.963, 3.426, 15.506], [0.188, 5.344, 25.626], [8.939, 8.11, 23.86], [-0.08, 9.316, 14.539], [7.191, 7.788, 25.679], [1.907, 1.694, 19.999], [7.189, 3.978, 24.152], [1.938, 8.107, 23.866], [7.298, 8.228, 18.505], [3.687, 9.226, 24.156], [4.651, 5.362, 17.704], [7.188, 10.596, 25.627], [0.187, 10.594, 25.623], [8.679, 2.145, 20.244], [1.938, 2.857, 23.865], [3.666, 4.27, 22.002], [0.165, 1.494, 21.696], [3.686, 7.787, 25.684], [1.76, 6.688, 17.726], [8.939, 2.86, 23.865], [5.707, 6.599, 16.515], [9.49, 4.641, 19.896], [1.852, 5.638, 21.455], [3.688, 3.977, 24.154], [3.552, 2.942, 20.242], [7.276, 4.709, 14.581], [3.941, 8.52, 19.985], [1.938, 6.637, 25.258], [5.438, 5.393, 23.67], [3.687, 2.537, 25.68], [3.689, 10.595, 25.629], [5.418, 10.953, 21.637], [7.187, 2.538, 25.678], [8.936, 10.638, 23.669], [3.949, 1.125, 15.898], [5.129, 5.668, 21.445], [8.939, 5.387, 23.668], [0.188, 2.535, 25.684], [0.222, 4.196, 22.043], [1.934, 10.824, 21.499], [-0.229, 8.214, 18.275], [8.938, 6.64, 25.252], [1.283, 6.718, 19.707], [0.189, 9.223, 24.151], [1.94, 5.386, 23.673], [8.582, 7.865, 16.123], [0.067, 2.819, 18.134], [8.145, 4.095, 17.385], [2.375, 5.818, 11.229], [3.699, 7.187, 18.516], [5.359, 7.845, 15.241], [9.79, 3.985, 17.059], [7.197, 2.783, 20.899], [4.417, 0.891, 17.48], [3.82, 9.534, 21.95], [5.716, 9.73, 20.051], [1.813, 8.036, 16.283], [0.061, 5.571, 17.187], [6.648, 8.071, 14.198], [8.714, 8.726, 17.534], [4.016, 7.361, 14.36], [3.864, 2.368, 18.31], [8.721, 10.345, 17.151], [6.818, 2.008, 14.935], [3.671, 1.512, 21.722], [8.536, 7.306, 20.725], [3.497, 6.833, 21.358], [5.042, 9.284, 16.099], [2.58, 9.871, 14.17], [0.219, 6.801, 21.908], [7.223, 8.565, 20.375], [6.117, 3.538, 14.954], [1.399, 9.537, 15.308], [6.082, 11.385, 17.605], [2.834, 5.17, 17.143], [7.205, 1.535, 22.183], [1.258, 10.82, 16.403], [1.936, 4.204, 20.046]]}, "run_times": ["melt and quench of 2 cells with the learned potential PET-MAD, 64 runs (177 atoms): 2,318 to 9,558 s each on 4 vCPUs (AMD EPYC, Intel Xeon).", "r²SCAN relaxation, 124 runs (177 atoms): 171 to 2,116 s each on 16 vCPUs (AMD EPYC, Intel Xeon).", "HSE06 single point, 3 runs (177 atoms): 938 to 993 s each on 16 vCPUs (AMD EPYC)."]}